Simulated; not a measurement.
{"formula": "C20H16Cl2N2O4Zn2", "space_group": "P-1", "property": "effective masses", "method": {"name": "r²SCAN+rVV10 without spin–orbit coupling or phonons, as the bare bands' conductivity masses, averaged over each edge's carriers at 300 K", "program": "The DFT code and BoltzTraP2 26.3.1"}, "notes": ["A carrier's mass is the harmonic mean over directions.", "The distance to the next band is the least at one k-point, among the states within 0.1 eV of the edge.", "Values are capped at 50 mₑ. A heavier mass is only rough, and the interpolation's noise can make it far too light.", "Coordinates of k are in the reciprocal axes of the conventional cell.", "The remaining notes are on the crystal's structure and ground state.", "The gap in r²SCAN+rVV10 is typically 20 to 30% too narrow, by our tests."], "caution": "Some of these results are doubtful; see the notes after them.", "values": {"electron_mass_mₑ": 5.4, "electron_masses_by_direction_mₑ": {"at 13° from [1−10]": 2.1, "at 15° from [110]": 17, "at 3° from the normal to the ab plane": "over 50"}, "electron_mass_within_layers_mₑ": 3.9, "electron_density_of_states_mass_mₑ": 7.5, "effective_density_of_conduction_states_at_300_K_per_cm3": 5.1e+20, "conduction_bottom_at": "zone-boundary point k = (0, 0.5, 0)", "distance_to_the_next_conduction_band_eV": 0.49, "hole_mass_mₑ": 16, "hole_masses_by_direction_mₑ": {"along [110]": 7.0, "at 16° from [1−1−1]": 45, "at 13° from [1−11]": "over 50"}, "hole_mass_within_layers_mₑ": 17, "hole_density_of_states_mass_mₑ": 15, "effective_density_of_valence_states_at_300_K_per_cm3": 1.5e+21, "valence_top_at": "near k = (−0.14, 0.15, 0.4)", "distance_to_the_next_valence_band_eV": 0.0}, "structure": {"cell": {"a": 7.084, "b": 7.291, "c": 9.985, "alpha": 75.5, "beta": 74.59, "gamma": 85.31}, "sites": [["N", "2i", 0.2428, 0.1071, 0.2744], ["H", "2i", 0.028, 0.7691, 0.7379], ["H", "2i", 0.1111, 0.4562, 0.6174], ["H", "2i", 0.1285, 0.3262, 0.8984], ["H", "2i", 0.192, 0.3899, 0.4555], ["H", "2i", 0.2098, 0.0668, 0.6232], ["H", "2i", 0.3415, 0.6516, 0.4077], ["H", "2i", 0.3547, 0.0554, 0.9495], ["H", "2i", 0.498, 0.9609, 0.298], ["Zn", "2i", 0.3977, 0.3423, 0.1748], ["C", "2i", 0.052, 0.0682, 0.6409], ["C", "2i", 0.0478, 0.0992, 0.2962], ["C", "2i", 0.0497, 0.7638, 0.4006], ["C", "2i", 0.0589, 0.418, 0.5339], ["C", "2i", 0.0731, 0.1835, 0.9424], ["C", "2i", 0.1274, 0.8482, 0.027], ["C", "2i", 0.1997, 0.0316, 0.9695], ["C", "2i", 0.2518, 0.7745, 0.3778], ["C", "2i", 0.2647, 0.6878, 0.0577], ["C", "2i", 0.3415, 0.9473, 0.3157], ["O", "2i", 0.1939, 0.5312, 0.136], ["O", "2i", 0.4475, 0.7132, 0.0078], ["Cl", "2i", 0.3979, 0.6215, 0.7013]], "relaxed_in": "r²SCAN+rVV10", "starting_structure": "a measured one from the Crystallography Open Database"}, "ground_state": {"method": "r²SCAN+rVV10", "program": "dft", "energy_above_hull_meV_per_atom": 171, "magnetic_order": "none"}, "notes_on_the_results": {"notes": ["Electrons, whose edge lies at the zone-boundary point k = (0, 0.5, 0): 2.09 mₑ at 13° from [1−10], 16.6 at 15° from [110] and 54 at 3° from the normal to the ab plane, with a harmonic mean of 5.39. Within the layers the mass runs from 2.12 mₑ at 10° from [1−10] to 20.9 at 20° from [11−1], with a harmonic mean of 3.85. Their density-of-states mass, with all bands and valleys, is 7.46 mₑ. At the edge's own wavevector, the next band lies 0.68 eV higher. Among the states within 0.1 eV of the edge, that vertical distance falls to about 0.49 eV.", "Holes, whose edge lies at a point near k = (−0.14, 0.15, 0.4): 6.97 mₑ along [110], 45.3 at 16° from [1−1−1] and 50 at 13° from [1−11], with a harmonic mean of 16.2. Within the layers the mass runs from 10.0 mₑ at 16° from [11−1] to 47.8 at 2° from [1−10], with a harmonic mean of 16.6. Their density-of-states mass, with all bands and valleys, is 15.0 mₑ. At the edge's own wavevector, the next band lies 0.10 eV lower. Among the states within 0.1 eV of the edge, that vertical distance falls to zero.", "HSE06 puts the valence top at zone-boundary point k = (0.5, 0.5, 0.5), so the holes' masses may differ from these."], "on_the_method": {"known_error": "We have no test on bands as narrow as its electrons' and holes', whose masses depend strongly on the functional, and whose real carriers often hop as small polarons."}}, "run_times": {"this_property": ["r²SCAN+rVV10 single point with band energies, 5 runs (46 atoms, 24 k-points): from 9 s (bands at 2 k-points) to 38 s (bands at 320 k-points) on 16 vCPUs (AMD EPYC), summing to 2.3 min.", "BoltzTraP2, band interpolation and Boltzmann transport (46 atoms, 11 bands, 323 irreducible k-points): 4 s on 4 vCPUs (Intel Xeon).", "Together these used 37 vCPU-minutes."]}}